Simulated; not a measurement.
{"formula": "SrLa2AlN", "space_group": "P4/mmm", "property": "relaxed structure and formation energy", "method": {"name": "r²SCAN+rVV10", "program": "dft"}, "notes": ["A learned potential took the relaxation's first steps, and DFT finished it. No distortion of lower symmetry was looked for, except any that an order of spins or orbitals brings, so the crystal may be unstable against one.", "The hull is built from a list of measured and predicted phases of these elements, in the same method. Most of those were relaxed by a learned potential and then loosely by DFT, which in a few left the potential's cell as it was.", "The states at the Fermi level are averaged over about 0.1 eV.", "Our list of phases has no other structure of this formula, so none was compared."], "values": {"formation_energy_eV_per_atom": -0.779, "energy_above_hull_meV_per_atom": 58, "cohesive_energy_eV_per_atom": 4.57, "band_gap_eV": 0.0, "states_at_fermi_level_per_eV_per_atom": 0.54, "unenhanced_sommerfeld_coefficient_mJ_per_K2_per_mol_of_atoms": 1.27, "density_g_per_cm3": 5.03, "volume_Å3_per_atom": 26.85, "magnetic_order": "none", "dimensions_of_bonding": 3, "is_polar": false, "nearest_neighbours_Å": {"La–N": 2.55, "Sr–N": 2.59, "Sr–Al": 3.6}, "neighbours": {"Sr": "2 N at 2.59 Å (180° apart), 4 Al at 3.60 Å and 8 La at 3.63 Å", "La": "2 N at 2.55 Å (180° apart), 4 La at 3.60 Å, 4 Sr at 3.63 Å and 4 Al at 3.63 Å", "Al": "4 Sr at 3.60 Å and 8 La at 3.63 Å [cuboctahedron]", "N": "4 La at 2.55 Å and 2 Sr at 2.59 Å [NLa₄Sr₂ octahedron]"}, "lowest_mixture_of_other_formulas": [{"formula": "La3AlN", "space_group": "Pm-3m", "share_of_atoms": 0.5, "formation_energy_eV_per_atom": -0.906, "structure_is_from": "the Materials Project"}, {"formula": "La2AlN3", "space_group": "C2/c", "share_of_atoms": 0.2, "formation_energy_eV_per_atom": -1.646, "structure_is_by_analogy": true}, {"formula": "Sr", "share_of_atoms": 0.2}, {"formula": "LaAl2", "space_group": "Fd-3m", "share_of_atoms": 0.1, "formation_energy_eV_per_atom": -0.546, "structure_is_from": "the Materials Project"}], "energy_above_that_mixture_meV_per_atom": 58}, "structure": {"cell": {"a": 5.091, "c": 5.18}, "sites": [["Sr", "1a", 0, 0, 0], ["La", "2e", 0, 0.5, 0.5], ["Al", "1c", 0.5, 0.5, 0], ["N", "1b", 0, 0, 0.5]], "relaxed_in": "r²SCAN+rVV10", "before_relaxation": {"source": "a calculated one from the Alexandria database", "space_group": "P4/mmm", "cell": {"a": 5.097, "c": 5.224}, "sites": [["Sr", "1a", 0, 0, 0], ["La", "2e", 0, 0.5, 0.5], ["Al", "1c", 0.5, 0.5, 0], ["N", "1b", 0, 0, 0.5]]}}, "notes_on_the_results": {"notes": ["The formation energy is relative to fcc Sr (ferromagnetic in r²SCAN+rVV10, unlike the real metal; the moments lower that metal by about 8 meV per Sr atom), double hcp La, fcc Al and N₂ molecules.", "No lower state came from starting with parallel spins."], "on_the_method": {"known_error": "On compounds with a large volume per atom in our tests, it missed measured formation enthalpies by 0.06 eV per atom and volumes by 1.7% on average. Its competing phases and elements may have used any of our builds. Put on one zero, their energies agreed within 0.13 meV per atom in nine of ten, but about one magnetic run in fifty ended in another state."}}, "run_times": {"relaxation_and_ground_state": ["The learned potential PET-MAD, first guess at the structure, which DFT may not use (5 atoms): 11 s on 4 vCPUs (AMD EPYC).", "r²SCAN+rVV10 single point, 5 runs (5 atoms): from 6 s (250 k-points, light settings) to 12 s (5×5×5 k-mesh, spin-polarised) on 4 vCPUs, summing to 48 s.", "r²SCAN+rVV10 relaxation (5 atoms, 288 k-points, 4 steps): 15 s on 4 vCPUs (AMD EPYC).", "r²SCAN+rVV10 single point with band energies (5 atoms, 320 k-points, bands at 168 k-points): 13 s on 4 vCPUs (AMD EPYC).", "Together these used 5.8 vCPU-minutes."]}}